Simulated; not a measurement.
{"formula": "CuSbF6", "space_group": "Fm-3m", "property": "Seebeck coefficient against doping and temperature", "of": {"carriers": "electrons"}, "method": {"name": "Boltzmann equation at a constant relaxation time, on HSE06's bands with spin–orbit coupling, as our own script fitted them to its levels and r²SCAN's", "program": "The DFT code and BoltzTraP2 26.3.1", "known_error": "In our tests on five undoped semimetals at 300 K, it had the wrong sign in two, and missed the measured coefficients by 8 to 79 μV/K, while it gave another, Fe₂VAl, a false gap of about 1 eV. In later tests with the DFT code on ScAs and WSi₂, whose bands overlap by over 1 eV, it had the right signs, and missed their small coefficients by up to 7 μV/K. In our tests on 16 doped crystals with gaps under 1 eV in r²SCAN, it missed 66 measured coefficients by 20 μV/K in the median, and nine in ten by under 70."}, "notes": ["BoltzTraP2 interpolated the bands from 95 k-points that symmetry leaves distinct, and misses further points near the edges by about 2 meV.", "The undoped values hang on the gap, and the coefficient above all on the assumption that electrons and holes have the same relaxation time. At 300 K they hold only for a perfect crystal, since a real one's defects can outnumber so few carriers. At 300 K the coefficient can be tens of μV/K off, since the sums count no state over 18 kT from the Fermi level.", "Each mass is that of one parabolic band with as many electrons and the same conductivity or Seebeck coefficient. Those are of the electrons alone, and count the undoped crystal's own among them.", "While one sign of carrier conducts, the coefficient depends on how the relaxation time changes with energy, and not on its length. The second set of values has scattering in proportion to the density of states, which in doped crystals missed measurements by more, nearly always falling short, and sometimes had the wrong sign.", "The highest power factor is sought among the dopings of 10¹⁷ to 10²¹ per cm³ that give the coefficient the carriers' own sign, and leave the Fermi level within 0.5 eV of the gap.", "Doping only moves the Fermi level in the static crystal's bands, which is crude at 10²¹ per cm³. Phonon drag and polarons are left out, and whether the crystal can be so doped or so heated isn't calculated.", "The remaining notes are on the crystal's structure and ground state.", "r²SCAN puts Cu's and Ag's filled d levels too high, so such a compound's gap is typically 1 to 2 eV too narrow, and can close."], "caution": "Some of these results are doubtful; see the notes after them.", "structure": {"cell": {"a": 8.066}, "sites": [["Cu", "4a", 0, 0, 0], ["Sb", "4b", 0.5, 0.5, 0.5], ["F", "24e", 0.259, 0, 0]], "relaxed_in": "r²SCAN", "starting_structure": "a calculated one, made by putting other elements into a structure from the Materials Project or the Crystallography Open Database and relaxing it with the learned potential PET-OMat"}, "values": {"net_doping_per_cm3": [1e+18, 1e+19, 1e+20, 1e+21], "seebeck_coefficient_microvolt_per_K": {"300 K": [-417, -226, -74, null], "600 K": [-238, -270, -132, null], "900 K": [-171, -183, -165, null]}, "seebeck_coefficient_with_scattering_by_density_of_states_microvolt_per_K": {"300 K": [-371, -184, -51, null], "600 K": [-316, -253, -98, null], "900 K": [-222, -212, -131, null]}, "conductivity_over_relaxation_time_1e18_per_ohm_m_s": {"300 K": [0.051, 0.51, 5.1, null], "600 K": [0.31, 0.61, 5.0, null], "900 K": [1.7, 1.9, 5.3, null]}, "undoped_seebeck_coefficient_microvolt_per_K": {"300 K": -413, "600 K": -223, "900 K": -170}, "undoped_seebeck_coefficient_with_scattering_by_density_of_states_microvolt_per_K": {"300 K": -657, "600 K": -324, "900 K": -224}, "undoped_conductivity_over_relaxation_time_1e18_per_ohm_m_s": {"300 K": 0.0021, "600 K": 0.29, "900 K": 1.7}, "undoped_carriers_of_each_sign_per_cm3": {"300 K": 3.4e+16, "600 K": 4.8e+18, "900 K": 3e+19}, "fermi_level_above_the_conduction_band_bottom_eV": {"300 K": [-0.06, 0.01, 0.14, null], "600 K": [-0.09, -0.04, 0.12, null], "900 K": [-0.03, -0.02, 0.1, null]}, "conductivity_mass_in_electron_masses": {"300 K": [0.55, 0.55, 0.55, null], "600 K": [0.56, 0.56, 0.56, null], "900 K": [0.56, 0.56, 0.57, null]}, "seebeck_mass_in_electron_masses": {"300 K": [0.56, 0.56, 0.55, null], "600 K": [0.55, 0.55, 0.55, null], "900 K": [0.55, 0.55, 0.55, null]}, "highest_power_factor_over_relaxation_time_1e10_W_per_m_K2_s": {"300 K": 3.2, "600 K": 8.8, "900 K": 16}, "doping_at_that_power_factor_per_cm3": {"300 K": 4e+19, "600 K": 1e+20, "900 K": 2e+20}, "seebeck_coefficient_at_that_power_factor_microvolt_per_K": {"300 K": -130, "600 K": -132, "900 K": -126}, "gap_of_these_bands_eV": 0.42}, "ground_state": {"method": "r²SCAN", "program": "dft", "energy_above_hull_meV_per_atom": 62, "magnetic_order": "none"}, "notes_on_the_results": {"notes": ["The bands are r²SCAN's, corrected by a fit to HSE06's own levels at 52 k-points. Near the edges the fit misses a point that is left out of it by about 6 meV, on average.", "The bands have a gap of 0.42 eV, against an overlap of 0.04 eV in r²SCAN with spin–orbit coupling. HSE06 was made self-consistent on a thin k-mesh, which can widen a narrow gap by about 0.05 eV.", "Within 0.3 eV of their bottom, the conduction bands have minima at Γ (one valley).", "If the real crystal has a gap, even HSE06 may leave it too narrow or closed, since the structure was relaxed without one, which can move the bonds that set it.", "The undoped crystal's own electrons and holes change the coefficient by 10 μV/K or more up to 10¹⁹ per cm³ at 600 K and up to 10¹⁹ at 900 K, and the second set's often at heavier doping and lower temperature too. Those values hang on the gap, and on giving electrons and holes the same relaxation time.", "A null Seebeck coefficient at one doping is where the Fermi level would lie over 0.5 eV beyond the gap, which wasn't calculated."]}, "run_times": {"this_property": ["r²SCAN+SOC single point with band energies, 5 runs (8 atoms, 432 k-points): from 6 s (bands at 20 k-points) to 13 s (bands at 74 k-points) on 16 vCPUs (AMD EPYC), summing to 43 s.", "r²SCAN+SOC single point with band energies (8 atoms, 432 k-points, bands at 2 k-points): 24 s on 4 vCPUs (Intel Xeon).", "Gaussian-process model of a hybrid's correction to the bands, 3 runs: 1 s each on 4 vCPUs (Intel Xeon), summing to 3 s.", "HSE06+SOC single point with band energies, 2 runs (8 atoms, 3×3×3 k-mesh, light settings): 22 s (bands at 20 k-points) and 41 s (bands at 28 k-points) on 16 vCPUs (AMD EPYC).", "BoltzTraP2, band interpolation and Boltzmann transport (8 atoms, 6 bands, 95 irreducible k-points): 5 s on 4 vCPUs (Intel Xeon).", "BoltzTraP2, band interpolation and search for valleys (8 atoms, 6 bands, 95 irreducible k-points): 3 s on 4 vCPUs (Intel Xeon).", "Together these used 31 vCPU-minutes."]}}